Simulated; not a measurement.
{"formula": "BiSbSe3", "space_group": "Pnma", "property": "relaxed structure and formation energy", "method": {"name": "r²SCAN+rVV10", "program": "dft", "known_error": "On layered crystals in our tests, it missed measured formation enthalpies by 0.08 eV per atom and volumes by 1.9% on average. Its competing phases and elements may have used any of our builds. Put on one zero, their energies agreed within 0.13 meV per atom in nine of ten, but about one magnetic run in fifty ended in another state."}, "notes": ["A learned potential took the relaxation's first steps, and DFT finished it. No distortion of lower symmetry was looked for, except any that an order of spins or orbitals brings, so the crystal may be unstable against one.", "The values with spin–orbit coupling rest on a further run, with no atom moved. All the others leave it out. In our tests on four compounds of Pb, formation energies lay 0.12 eV per atom below measured enthalpies on average without the coupling, and 0.03 below with it.", "The hull is built from a list of measured and predicted phases of these elements, in the same method. Most of those were relaxed by a learned potential and then loosely by DFT, which in a few left the potential's cell as it was.", "Without spin–orbit coupling, which lowers free atoms of Tl, Pb, Bi and Po, the cohesive energy is too high.", "A label such as Se1 counts that element's sites, in the structure's order.", "The formation energy is relative to rhombohedral Bi, rhombohedral Sb and trigonal Se.", "Its band edges weren't searched for again with spin–orbit coupling, so its gap with that may be too wide. Its two gaps alone don't show whether spin–orbit coupling has inverted the bands.", "Without spin–orbit coupling, the gap in r²SCAN+rVV10 of a compound of Pb, Bi or Po can be far wider than the real one, as it is in PbTe and Bi₂Te₃.", "With spin–orbit coupling a gap in r²SCAN+rVV10 is usually too narrow, unless the bands are inverted, so it needn't be nearer the real one than the gap without."], "values": {"formation_energy_eV_per_atom": -0.358, "energy_above_hull_meV_per_atom": 5, "cohesive_energy_eV_per_atom": 3.05, "band_gap_eV": 1.07, "gap_is_direct": false, "least_direct_gap_eV": 1.15, "density_g_per_cm3": 6.73, "volume_Å3_per_atom": 28.01, "magnetic_order": "none", "formation_energy_with_spin_orbit_eV_per_atom": -0.303, "band_gap_with_spin_orbit_eV": 0.78, "least_direct_gap_with_spin_orbit_eV": 0.81, "dimensions_of_bonding": 2, "is_polar": false, "nearest_neighbours_Å": {"Sb–Se": 2.6, "Bi–Se": 2.78}, "neighbours": {"Bi": "7 Se at 2.78 to 3.58 Å", "Sb": "5 Se (1 at 2.60, 2 at 2.77 and 2 at 3.08 Å) [2 more Se at 3.56 Å]", "Se1": "3 Sb (1 at 2.60 and 2 at 3.08 Å) and 2 Bi at 3.20 Å", "Se2": "2 Sb at 2.77 Å and 2 Bi at 2.87 and 3.58 Å", "Se3": "3 Bi (2 at 2.78 and 1 at 3.05 Å)"}, "lowest_mixture_of_other_formulas": [{"formula": "Bi2Se3", "space_group": "R-3m", "share_of_atoms": 0.5, "formation_energy_eV_per_atom": -0.439, "structure_is_from": "the Materials Project"}, {"formula": "Sb2Se3", "space_group": "Pnma", "share_of_atoms": 0.5, "formation_energy_eV_per_atom": -0.289, "structure_is_from": "the Materials Project"}], "energy_above_that_mixture_meV_per_atom": 5}, "structure": {"cell": {"a": 11.902, "b": 4.065, "c": 11.578}, "sites": [["Bi", "4c", 0.0098, 0.25, 0.1671], ["Sb", "4c", 0.3517, 0.25, 0.9546], ["Se", "4c", 0.0543, 0.25, 0.6293], ["Se", "4c", 0.2105, 0.25, 0.3049], ["Se", "4c", 0.3728, 0.25, 0.5556]], "relaxed_in": "r²SCAN+rVV10", "before_relaxation": {"source": "a calculated one from the Materials Project", "space_group": "Pnma", "cell": {"a": 12.418, "b": 4.114, "c": 11.636}, "sites": [["Bi", "4c", 0.016, 0.25, 0.1683], ["Sb", "4c", 0.3549, 0.25, 0.9582], ["Se", "4c", 0.0505, 0.25, 0.6309], ["Se", "4c", 0.2079, 0.25, 0.3088], ["Se", "4c", 0.3733, 0.25, 0.5522]]}}, "notes_on_the_results": {"notes": ["Through its 7 Se, Bi shares edges with 4 Bi and 3 Sb, and corners with 2 Bi and 4 Sb. Through its 5 Se, Sb shares edges with 3 Bi and 4 Sb, and corners with 4 Bi.", "The strongest bonds, judged by their lengths, form layers, and the shortest contact between those is Se–Se at 3.49 Å.", "Another structure of this formula, one from Alexandria in space group Pnma too but with its atoms arranged differently, lies 8 meV per atom above the crystal.", "No moments survive from a start with parallel spins.", "The band gap is indirect, from a point near k = (0.4, 0.03, 0.06) to Γ. At their nearest, the two edges' k-points lie 0.22 Å⁻¹ apart. The least direct gap lies at Γ. Here k is in the reciprocal axes of the conventional cell."]}, "run_times": {"relaxation_and_ground_state": ["r²SCAN+rVV10 single point, 2 runs (20 atoms): 18 s (12 k-points) and 26 s (20 k-points, spin-polarised) on 4 vCPUs (AMD EPYC).", "r²SCAN+rVV10 relaxation, 2 runs (20 atoms): 52 s (84 k-points, 2 steps) and 55 s (20 k-points, 9 steps) on 4 vCPUs.", "r²SCAN+rVV10 single point with band energies, 4 runs (20 atoms, 20 k-points): from 11 s (bands at 13 k-points) to 20 s (bands at 54 k-points) on 16 vCPUs (AMD EPYC), summing to 58 s.", "r²SCAN+rVV10+SOC single point with band energies (20 atoms, 12 k-points, bands at 15 k-points): 33 s on 16 vCPUs (AMD EPYC).", "Together these used 34 vCPU-minutes."]}}